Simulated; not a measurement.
{"formula": "Ag3Zn5", "space_group": "Cmmm", "property": "relaxed structure and formation energy", "method": {"name": "r²SCAN", "program": "dft", "known_error": "On alloys and other crystals with few anions or none in our tests, it missed measured formation enthalpies by 0.05 eV per atom and volumes by 1.5% on average. Its competing phases and elements may have used any of our builds. Put on one zero, their energies agreed within 0.13 meV per atom in nine of ten, but about one magnetic run in fifty ended in another state."}, "notes": ["A learned potential took the relaxation's first steps, and DFT finished it. No distortion of lower symmetry was looked for, except any that an order of spins or orbitals brings, so the crystal may be unstable against one.", "The hull is built from a list of measured and predicted phases of these elements, in the same method. Most of those were relaxed by a learned potential and then loosely by DFT, which in a few left the potential's cell as it was.", "In our tests the cohesive energies of 22 transition metals missed by 0.4 eV per atom on average, and a compound carries its elements' errors in proportion.", "The states at the Fermi level are averaged over about 0.1 eV.", "A label such as Ag1 counts that element's sites, in the structure's order.", "The formation energy is relative to fcc Ag and hcp Zn.", "Our list of phases has no other structure of this formula, so none was compared."], "structure": {"cell": {"a": 6.235, "b": 8.833, "c": 4.404}, "sites": [["Ag", "2a", 0, 0, 0], ["Ag", "4j", 0, 0.2391, 0.5], ["Zn", "2b", 0.5, 0, 0], ["Zn", "4e", 0.25, 0.25, 0], ["Zn", "4h", 0.2697, 0, 0.5]], "relaxed_in": "r²SCAN", "before_relaxation": {"source": "a calculated one from the Alexandria database", "space_group": "Cmmm", "cell": {"a": 6.805, "b": 8.74, "c": 4.271}, "sites": [["Ag", "2a", 0, 0, 0], ["Ag", "4j", 0, 0.2446, 0.5], ["Zn", "2b", 0.5, 0, 0], ["Zn", "4e", 0.25, 0.25, 0], ["Zn", "4h", 0.2608, 0, 0.5]]}}, "values": {"formation_energy_eV_per_atom": -0.018, "energy_above_hull_meV_per_atom": 32, "cohesive_energy_eV_per_atom": 2.01, "band_gap_eV": 0.0, "states_at_fermi_level_per_eV_per_atom": 0.21, "unenhanced_sommerfeld_coefficient_mJ_per_K2_per_mol_of_atoms": 0.49, "density_g_per_cm3": 8.91, "volume_Å3_per_atom": 15.16, "magnetic_order": "none", "dimensions_of_bonding": 3, "is_polar": false, "nearest_neighbours_Å": {"Zn–Zn": 2.63, "Ag–Zn": 2.7}, "neighbours": {"Ag1": "10 Zn (4 at 2.70, 4 at 2.77 and 2 at 3.12 Å) and 4 Ag at 3.05 Å", "Ag2": "8 Zn (6 at 2.70 and 2 at 2.72 Å) and 4 Ag (2 at 3.05 and 2 at 3.12 Å)", "Zn1": "8 Zn (4 at 2.63 and 4 at 2.70 Å) and 6 Ag (2 at 3.12 and 4 at 3.19 Å)", "Zn2": "6 Ag at 2.70 Å and 8 Zn (2 at 2.70 and 6 at 3.12 Å)", "Zn3": "7 Zn (2 at 2.63, 1 at 2.87 and 4 at 3.12 Å) and 6 Ag (2 at 2.70, 2 at 2.72 and 2 at 2.77 Å)"}, "lowest_mixture_of_other_formulas": [{"formula": "AgZn2", "space_group": "Fd-3m", "share_of_atoms": 0.675, "formation_energy_eV_per_atom": -0.048, "structure_is_by_analogy": true}, {"formula": "Ag6Zn7", "space_group": "R-3m", "share_of_atoms": 0.325, "formation_energy_eV_per_atom": -0.052, "structure_is_from": "Alexandria"}], "energy_above_that_mixture_meV_per_atom": 32}, "notes_on_the_results": {"notes": ["No lower state came from starting with parallel spins."]}, "run_times": {"relaxation_and_ground_state": ["The learned potential PET-MAD, first guess at the structure, which DFT may not use (8 atoms): 10 s on 4 vCPUs (Intel Xeon).", "r²SCAN single point, 5 runs (8 atoms): from 9 s (288 k-points, light settings) to 19 s (720 k-points) on 4 vCPUs (AMD EPYC), summing to 62 s.", "r²SCAN relaxation, 2 runs (8 atoms): 5 s (288 k-points, 5 steps) and 20 s (720 k-points, 10 steps) on 16 vCPUs (AMD EPYC).", "r²SCAN single point with band energies (8 atoms, 420 k-points, bands at 283 k-points): 10 s on 16 vCPUs (AMD EPYC).", "Together these used 14 vCPU-minutes."]}}